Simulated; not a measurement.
{"formula": "C25H24AgN8O3P", "space_group": "P1", "property": "orbital make-up of the electronic states", "method": {"name": "r²SCAN+rVV10, with Löwdin's projections of the states", "program": "our DFT code", "known_error": "In our tests on 61 crystals, our DFT code and VASP agreed within 0.05 eV on a centre and 1 point on a share nine times in ten, but another choice of orbitals often changes a share by 10 to 60% of itself, and typically moves a centre by 0.1 eV, or by 0.3 for an early metal's d and 0.7 for a metal's p."}, "notes": ["Our DFT code projects the states on free atoms' orbitals, made orthogonal by Löwdin's method, and our own script averages over energy, so counts and shares are approximate.", "A shell's centre is the mean energy of the middle 80% of its filled states, over all its element's atoms, and its marks are the means around their 10% and 90% points. Its count includes its share of the bonds, so a formally empty shell has one too.", "Energies are from the valence-band top, and states are counted down to −12 eV. A shell may have gaps between its marks, so its centre is a mean and needn't be a level. Weight in a distant band can pull a mark far out, and the centre too.", "The shares of the highest filled and the lowest empty state are means over any states that are degenerate with them. Those within 0.3 eV can differ, since a flatter band nearby can outweigh that state.", "The rest of the states lies in shells that aren't named, such as most elements' outer s, or in no orbital, as between the atoms. Most metals' empty p shells aren't projected on, so their neighbours' counts and shares take in part of that weight.", "The remaining notes are on the crystal's structure and ground state.", "r²SCAN+rVV10 puts Cu's and Ag's filled d levels too high, so such a compound's gap is typically 0.6 to 1.1 eV too narrow, and can close."], "caution": "Some of these results are doubtful; see the notes after them.", "values": {"filled_shells": {"Ag 4d": {"electrons_per_atom": 9.8, "centre_eV": -1.98, "lower_mark_eV": -4.0, "upper_mark_eV": -0.6}, "C 2p": {"electrons_per_atom": 2.8, "centre_eV": -4.91, "lower_mark_eV": -9.6, "upper_mark_eV": -1.2}, "P 3p": {"electrons_per_atom": 2.8, "centre_eV": -3.65, "lower_mark_eV": -7.8, "upper_mark_eV": 0.0}, "O 2p": {"electrons_per_atom": 4.5, "centre_eV": -3.05, "lower_mark_eV": -8.2, "upper_mark_eV": -0.4}, "N 2p": {"electrons_per_atom": 3.2, "centre_eV": -4.97, "lower_mark_eV": -10.4, "upper_mark_eV": -1.8}, "H 1s": {"electrons_per_atom": 0.7, "centre_eV": -6.04, "lower_mark_eV": -10.0, "upper_mark_eV": -3.0}}, "shares_within_0.3_eV_of_the_valence_band_top_percent": {"O 2p": 48, "C 2p": 14, "Ag 4d": 14, "P 3p": 12, "N 2p": 2, "H 1s": 1, "the rest": 8}, "shares_within_0.3_eV_of_the_conduction_band_bottom_percent": {"C 2p": 73, "N 2p": 7, "O 2p": 6, "P 3p": 3, "H 1s": 1, "the rest": 10}, "shares_of_the_highest_filled_state_percent": {"C 2p": 28, "Ag 4d": 27, "P 3p": 24, "N 2p": 5, "O 2p": 1, "H 1s": 1, "the rest": 15}, "shares_of_the_lowest_empty_state_percent": {"C 2p": 82, "P 3p": 4, "N 2p": 3, "O 2p": 1, "H 1s": 1, "the rest": 10}}, "structure": {"cell": {"a": 8.112, "b": 8.931, "c": 10.357, "alpha": 75.56, "beta": 67.96, "gamma": 66.97}, "sites": [["Ag", "1a", -0.0044, -0.0025, -0.0022], ["C", "1a", 0.0219, 0.7879, 0.4612], ["C", "1a", 0.036, 0.1905, 0.3606], ["C", "1a", 0.0507, 0.3324, 0.3808], ["C", "1a", 0.0782, 0.8417, 0.3175], ["C", "1a", 0.1398, 0.6488, 0.5181], ["C", "1a", 0.1786, 0.634, 0.8676], ["C", "1a", 0.255, 0.755, 0.2325], ["C", "1a", 0.315, 0.5624, 0.4326], ["C", "1a", 0.3586, 0.1437, 0.9766], ["C", "1a", 0.3474, 0.0055, 0.5491], ["C", "1a", 0.3727, 0.616, 0.2898], ["C", "1a", 0.3788, 0.7528, 0.8142], ["C", "1a", 0.4369, 0.2122, 0.0425], ["C", "1a", 0.4312, 0.1058, 0.5654], ["C", "1a", 0.4337, 0.9146, 0.4358], ["C", "1a", 0.6026, 0.1138, 0.4691], ["C", "1a", 0.6038, 0.9236, 0.3385], ["C", "1a", 0.6471, 0.5532, 0.6591], ["C", "1a", 0.6902, 0.0222, 0.3558], ["C", "1a", 0.8073, 0.1316, 0.7449], ["C", "1a", 0.8446, 0.3296, 0.7954], ["C", "1a", 0.8813, 0.3457, 0.1874], ["C", "1a", 0.8919, 0.4882, 0.2098], ["C", "1a", 0.952, 0.1959, 0.2636], ["C", "1a", 0.9779, 0.4814, 0.3061], ["P", "1a", 0.923, 0.0158, 0.2355], ["O", "1a", 0.6763, 0.6232, 0.9706], ["O", "1a", 0.7288, 0.837, 0.9886], ["O", "1a", 0.7701, 0.7816, 0.7832], ["N", "1a", 0.2007, 0.7691, 0.8874], ["N", "1a", 0.2951, 0.0879, 0.9252], ["N", "1a", 0.3304, 0.5373, 0.7855], ["N", "1a", 0.4573, 0.6154, 0.7526], ["N", "1a", 0.724, 0.7479, 0.9149], ["N", "1a", 0.7149, 0.2609, 0.6752], ["N", "1a", 0.7401, 0.3864, 0.7081], ["N", "1a", 0.8899, 0.1681, 0.8207], ["H", "1a", 0.0495, 0.606, 0.9161], ["H", "1a", 0.0902, 0.0753, 0.4205], ["H", "1a", 0.0944, 0.6094, 0.6296], ["H", "1a", 0.1194, 0.3262, 0.4548], ["H", "1a", 0.2139, 0.9989, 0.6244], ["H", "1a", 0.3006, 0.7944, 0.1208], ["H", "1a", 0.3373, 0.2456, 0.1449], ["H", "1a", 0.3659, 0.1755, 0.6543], ["H", "1a", 0.4061, 0.4538, 0.4776], ["H", "1a", 0.3677, 0.8376, 0.4222], ["H", "1a", 0.4642, 0.3215, 0.9767], ["H", "1a", 0.4524, 0.8354, 0.8027], ["H", "1a", 0.5089, 0.5515, 0.2216], ["H", "1a", 0.5683, 0.1211, 0.0559], ["H", "1a", 0.6432, 0.5548, 0.5547], ["H", "1a", 0.6685, 0.1896, 0.4848], ["H", "1a", 0.6683, 0.8552, 0.2485], ["H", "1a", 0.7232, 0.631, 0.6578], ["H", "1a", 0.8167, 0.3514, 0.1106], ["H", "1a", 0.8133, 0.0083, 0.7447], ["H", "1a", 0.8329, 0.604, 0.1518], ["H", "1a", 0.877, 0.4086, 0.8391], ["H", "1a", 0.8853, 0.853, 0.5291], ["H", "1a", 0.9891, 0.5919, 0.3221]], "relaxed_in": "r²SCAN+rVV10", "starting_structure": "a measured one from the Crystallography Open Database"}, "ground_state": {"method": "r²SCAN+rVV10", "program": "our DFT code", "energy_above_hull_meV_per_atom": 346, "magnetic_order": "none"}, "notes_on_the_results": {"notes": ["What a shell has below the lowest energy that is counted, as in the 2s bands of N, O and F, is left out, so its count can be short. That limit may run through a band here, so the marks and centres of N 2p may depend on it.", "The remaining notes are on the crystal's structure and ground state.", "Its volume ends 5% smaller than in the measured structure from which it began. The calculation leaves out thermal and zero-point expansion."]}, "run_times": {"this_property": ["Our DFT code, r²SCAN+rVV10 single point with density of states (62 atoms, 36 k-points, 336-point k-mesh for the density of states): 6.3 min on 16 vCPUs (AMD EPYC)."]}}